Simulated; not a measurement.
{"formula": "IrPdB", "space_group": "Fdd2", "property": "phonon spectrum", "method": {"name": "harmonic phonons by finite displacements in r²SCAN", "program": "The DFT code for the forces and phonopy 4.13 for the interpolation, with our own scripts for the force constants and sums", "known_error": "In our tests on crystals that r²SCAN makes metals without moments, the entropy at 298 K was typically 2% from the measured one and at worst 13% too low (13 crystals), the highest optical frequency at Γ, without any longitudinal shift, typically 4% and at worst 14% (14), and the zone's boundary wasn't tested."}, "notes": ["The force constants are from frozen waves at 5 distinct wavevectors, on a superlattice that is at least 11 Å across.", "The electrons are smeared by 0.15 eV, which weakens any anomaly that comes from the Fermi surface.", "The sums over the modes are given whether or not the crystal survives to each temperature, and leave out anharmonicity, thermal expansion and the electrons' part.", "The k-points can move a metal's low modes far: in our tests a denser mesh raised one by half in one metal, and made a large imaginary one real in another.", "An instability that the Fermi surface causes between the calculated wavevectors could be missed, as could a weak one to a uniform strain.", "The Debye temperature is that of a Debye spectrum with the same mean frequency, and can lie far from the usual one, which rests on the sound waves.", "The dispersion's lines are in the reciprocal axes of the conventional cell, and run from Γ up to the wave that doubles the primitive cell. A point with * is interpolated, which is least sure for the lowest branches, and can make a real mode imaginary.", "Wavevectors q are in the reciprocal axes of the conventional cell.", "The values leave out spin–orbit coupling."], "values": {"has_imaginary_modes": false, "highest_frequency_cm-1": 720, "optical_frequencies_at_gamma_cm-1": [43, 62, 91, 98, 112, 115, 124, 132, 141, 142, 145, 159, 162, 181, 187, 192, 192, 199, 212, 219, 227, 328, 333, 349, 350, 476, 502, 530, 533, 603, 615, 630, 720], "frequencies_at_zone_boundary_cm-1": {"q = (1/2, 1/2, 1/2)": [43, 55, 72, 82, 87, 92, 98, 109, 113, 134, 138, 139, 154, 156, 159, 162, 170, 178, 180, 183, 190, 197, 208, 220, 330, 333, 347, 357, 482, 501, 514, 533, 606, 640, 654, 679], "q = (0, 1, 0)": [47, 47, 58, 58, 67, 67, 96, 96, 118, 118, 136, 136, 151, 151, 160, 160, 181, 181, 192, 192, 199, 199, 216, 216, 328, 328, 353, 353, 487, 487, 525, 525, 620, 620, 681, 681], "q = (1, 0, 0)": [71, 71, 86, 86, 103, 103, 118, 118, 138, 138, 143, 143, 148, 148, 154, 154, 161, 161, 173, 173, 192, 192, 204, 204, 314, 314, 367, 367, 483, 483, 547, 547, 603, 603, 671, 671], "q = (0, 0, 1)": [81, 81, 92, 92, 96, 96, 118, 118, 134, 134, 140, 140, 146, 146, 159, 159, 165, 165, 181, 181, 184, 184, 204, 204, 332, 332, 354, 354, 496, 496, 519, 519, 620, 620, 669, 669]}, "dispersion_cm-1": {"(ζ, 0, 0)": {"ζ = 0": [0, 0, 0, 43, 62, 91, 98, 112, 115, 124, 132, 141, 142, 145, 159, 162, 181, 187, 192, 192, 199, 212, 219, 227, 328, 333, 349, 350, 476, 502, 530, 533, 603, 615, 630, 720], "ζ = 1/2*": [42, 49, 65, 82, 96, 104, 104, 108, 118, 121, 129, 141, 144, 146, 158, 162, 171, 179, 183, 190, 192, 205, 209, 219, 319, 322, 360, 361, 479, 502, 516, 553, 600, 611, 643, 705], "ζ = 1": [71, 71, 86, 86, 103, 103, 118, 118, 138, 138, 143, 143, 148, 148, 154, 154, 161, 161, 173, 173, 192, 192, 204, 204, 314, 314, 367, 367, 483, 483, 547, 547, 603, 603, 671, 671]}, "(0, ζ, 0)": {"ζ = 0": [0, 0, 0, 43, 62, 91, 98, 112, 115, 124, 132, 141, 142, 145, 159, 162, 181, 187, 192, 192, 199, 212, 219, 227, 328, 333, 349, 350, 476, 502, 530, 533, 603, 615, 630, 720], "ζ = 1/2*": [27, 32, 45, 61, 72, 89, 93, 105, 109, 119, 123, 123, 152, 160, 160, 168, 175, 183, 189, 193, 204, 211, 215, 219, 328, 330, 350, 353, 479, 497, 526, 528, 614, 627, 634, 711], "ζ = 1": [47, 47, 58, 58, 67, 67, 96, 96, 118, 118, 136, 136, 151, 151, 160, 160, 181, 181, 192, 192, 199, 199, 216, 216, 328, 328, 353, 353, 487, 487, 525, 525, 620, 620, 681, 681]}, "(0, 0, ζ)": {"ζ = 0": [0, 0, 0, 43, 62, 91, 98, 112, 115, 124, 132, 141, 142, 145, 159, 162, 181, 187, 192, 192, 199, 212, 219, 227, 328, 333, 349, 350, 476, 502, 530, 533, 603, 615, 630, 720], "ζ = 1/2*": [41, 62, 75, 81, 88, 91, 105, 108, 121, 124, 128, 138, 141, 145, 167, 170, 175, 183, 183, 187, 189, 191, 209, 224, 339, 341, 343, 348, 484, 499, 517, 529, 598, 639, 655, 684], "ζ = 1": [81, 81, 92, 92, 96, 96, 118, 118, 134, 134, 140, 140, 146, 146, 159, 159, 165, 165, 181, 181, 184, 184, 204, 204, 332, 332, 354, 354, 496, 496, 519, 519, 620, 620, 669, 669]}}, "density_of_states": {"bin_width_cm-1": 40, "percent_of_modes": [1, 9, 16, 15, 20, 6, 0, 0, 10, 1, 0, 1, 6, 4, 0, 5, 4, 2, 0]}, "mean_frequency_cm-1": 258, "mean_frequency_by_element_cm-1": {"Ir": 149, "Pd": 138, "B": 488}, "debye_temperature_of_the_mean_frequency_K": 495, "widest_gap_cm-1": 109, "branch_groups": [{"branches": 24, "range_cm-1": [0, 227], "kinetic_energy_percent": {"Pd": 50, "Ir": 49}}, {"branches": 4, "range_cm-1": [314, 367], "kinetic_energy_percent": {"B": 94}}, {"branches": 4, "range_cm-1": [476, 557], "kinetic_energy_percent": {"B": 97}}, {"branches": 4, "range_cm-1": [598, 720], "kinetic_energy_percent": {"B": 98}}], "zero_point_energy_meV_per_atom": 48.0, "vibrational_free_energy_meV_per_atom": {"50 K": 48, "100 K": 44, "200 K": 29, "298 K": 4, "600 K": -111, "1000 K": -321}, "vibrational_entropy_J_per_K_mol_atoms": {"50 K": 2.9, "100 K": 9.3, "200 K": 20.1, "298 K": 28.1, "600 K": 44.0, "1000 K": 56.3}, "isochoric_heat_capacity_J_per_K_mol_atoms": {"50 K": 5.9, "100 K": 12.6, "200 K": 18.5, "298 K": 21.2, "600 K": 23.8, "1000 K": 24.5}, "isochoric_specific_heat_at_298_K_J_per_g_K": 0.206, "mean_on_site_force_constant_N_per_m": {"Ir": 312, "Pd": 135, "B": 164}, "rms_displacement_along_one_axis_at_298_K_Å": {"Ir": 0.061, "Pd": 0.081, "B": 0.084}, "rms_displacement_along_one_axis_at_0_K_Å": {"Ir": 0.027, "Pd": 0.037, "B": 0.061}, "rms_displacement_by_axis_at_298_K_Å": {"Ir": {"a": 0.064, "b": 0.058, "c": 0.06}, "Pd": {"a": 0.085, "b": 0.078, "c": 0.081}, "B": {"a": 0.078, "b": 0.085, "c": 0.089}}}, "structure": {"cell": {"a": 8.793, "b": 10.174, "c": 6.645}, "sites": [["Ir", "16b", 0.0121, 0.1328, 0], ["Pd", "16b", 0.0878, 0.1148, 0.5909], ["B", "16b", 0.0604, 0.236, 0.2679]], "relaxed_in": "r²SCAN", "starting_structure": "a measured one from the Crystallography Open Database"}, "ground_state": {"method": "r²SCAN", "program": "dft", "energy_above_hull_meV_per_atom": 0, "magnetic_order": "none"}, "notes_on_the_results": {"notes": ["The zone's boundary is listed only where a wave doubles the cell. The softest mode there has 80% of its kinetic energy on Pd and 19% on Ir. Pd moves furthest."]}, "run_times": {"this_property": ["r²SCAN single point (12 atoms, 576 k-points): 1.7 min on 4 vCPUs (Intel Xeon).", "r²SCAN single point, 81 runs: from 23 s (12 atoms, 576 k-points) to 2.9 min (24 atoms, 288 k-points) on 16 vCPUs, summing to 2.1 h.", "phonopy, phonon spectrum and thermal properties from given force constants (12 atoms): 2 s on 4 vCPUs (AMD EPYC).", "phonopy, phonon density of states from given force constants (12 atoms): 2 s on 4 vCPUs (AMD EPYC).", "phonopy, phonon dispersion from given force constants (12 atoms): 2 s on 4 vCPUs (AMD EPYC).", "Together these used 34 vCPU-hours."]}}